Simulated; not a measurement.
{"formula": "V4CAs2", "space_group": "Pbam", "property": "Bader charges", "method": {"name": "r²SCAN, with Bader's analysis of the density", "program": "our DFT code", "known_error": "In our tests on over 100 crystals, our DFT code's and VASP's mean charges of an element differed by 0.01 e in the median, and by about 0.3 e at most, in perchlorates, where our DFT code's match a calculation with all the electrons."}, "notes": ["Sites are numbered by element in the order of the structure's list, and are given only where an element's atoms differ by 0.05 e or more.", "A Bader charge is not an oxidation state: in a salt it's usually smaller, and in an alloy it also counts how the atoms share the space.", "Our own script averages the atoms' charges, and gives any maximum of the density on a bond between two like atoms of a non-metal or metalloid to those atoms.", "Electrons between the atoms, as in an electride, count as an atom's unless the density has a maximum there.", "The remaining notes are on the crystal's structure and ground state.", "r²SCAN can give a metal moments that are too large, or that the real one lacks, and can choose the wrong order."], "structure": {"cell": {"a": 6.274, "b": 9.262, "c": 3.145}, "sites": [["V", "4g", 0.1308, 0.195, 0], ["V", "4h", 0.1854, 0.928, 0.5], ["C", "2a", 0, 0, 0], ["As", "4h", 0.0699, 0.6499, 0.5]], "relaxed_in": "r²SCAN", "starting_structure": "a calculated one from the Alexandria database"}, "values": {"mean_charges_e": {"V": 1.08, "C": -1.89, "As": -1.22}, "charges_of_unlike_sites_e": {"V1": 1.05, "V2": 1.12}, "mean_basin_volumes_Å3": {"V": 10.1, "C": 11.5, "As": 19.7}}, "ground_state": {"method": "r²SCAN", "program": "our DFT code", "energy_above_hull_meV_per_atom": 44, "magnetic_order": "antiferromagnetic"}, "run_times": {"this_property": ["Our DFT code, r²SCAN single point with Bader charges (28 atoms, 240 k-points, spin-polarised): 96 s on 16 vCPUs (AMD EPYC)."]}}